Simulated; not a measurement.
{"formula": "PuRhHg", "space_group": "Cmcm", "property": "electric field gradients and quadrupole couplings", "method": {"name": "r²SCAN", "program": "dft", "known_error": "These runs use the DFT code's usual PAW data, as the ground state did."}, "notes": ["The gradients are for atoms at rest. Vzz is the tensor's principal value of largest size. A coupling is the size of eQVzz/h, for the isotope's tabulated quadrupole moment Q (Stone, IAEA, INDC(NDS)-0833, 2021).", "Spin–orbit coupling is left out, which can move the gradients at and beside Pu and Hg. In our tests it moved some heavy elements' by next to nothing, and Bi's in Bi₂Se₃ by over half.", "We haven't compared a gradient at Hg with measurement, so the known error doesn't cover it.", "The gradients are those of the magnetic state, whose order, uneven filling of the orbitals or slight distortion can give a site a gradient or an asymmetry that the structure's symmetry forbids. Where it makes a site's atoms differ, the largest is given. An NQR line leaves out the hyperfine field of that order, which would split it.", "The remaining notes are on the crystal's structure and ground state.", "A partly filled 5f shell has several states in r²SCAN, and a calculation can end in one that is up to 0.1 eV per atom above the lowest, with another gap and another ranking of the magnetic orders. In our tests, r²SCAN's volumes for metals with moments on plutonium ran from 6% too small to 10% too large.", "The ground state's moments on plutonium are the spins alone, without the orbital moments that spin–orbit coupling brings. The real moments on plutonium, and their order, may be quite different, and in many such metals they vanish.", "DFT can miss strong correlation in the 5f bands of plutonium, so the real states at the Fermi level may be quite different.", "r²SCAN can give a metal moments that are too large, or that the real one lacks, and can choose the wrong order."], "caution": "Some of these results are doubtful; see the notes after them.", "structure": {"cell": {"a": 3.776, "b": 17.797, "c": 3.897}, "sites": [["Pu", "4c", 0, 0.095, 0.25], ["Rh", "4c", 0, 0.4443, 0.25], ["Hg", "4c", 0, 0.2899, 0.25]], "relaxed_in": "r²SCAN", "starting_structure": "a guess, made by putting other elements into another crystal's structure, and relaxing or resizing it with learned potentials"}, "values": {"sites": {"Pu": {"Vzz_1e21_V_per_m2": null}, "Rh": {"Vzz_1e21_V_per_m2": -14.5, "asymmetry": 0.47}, "Hg": {"Vzz_1e21_V_per_m2": -26.1, "asymmetry": 0.13, "Vzz_axis": "along b (towards a neighbouring Rh)", "isotope": "201Hg", "quadrupole_coupling_size_MHz": 244, "highest_NQR_line_MHz": 122}}}, "ground_state": {"method": "r²SCAN", "program": "dft", "energy_above_hull_meV_per_atom": 0, "magnetic_order": "antiferromagnetic", "kind_of_order_is_decided_in_this_method": false}, "notes_on_the_results": {"notes": ["In 10²¹ V/m², Vzz comes out as −4.94 (asymmetry 0.75) at Pu. That isn't given as a value, since the f shell may be partly filled, and this calculation can't be relied on for which of its orbitals are filled.", "At Rh, a coarser mesh of k-points may change the gradient by up to a quarter, or by 0.04 × 10²¹ V/m² where it is small.", "The remaining notes are on the crystal's structure and ground state.", "The magnetic order is undecided, since the lowest states are too close to rank with confidence."]}, "run_times": {"this_property": ["r²SCAN single point with electric field gradients (6 atoms, 3,264 k-points, spin-polarised): 4.1 min on 16 vCPUs (Intel Xeon).", "r²SCAN single point with electric field gradients on a coarser k-mesh as a check (6 atoms, 1,512 k-points, spin-polarised): 2.2 min on 16 vCPUs (Intel Xeon).", "Together these used 1.7 vCPU-hours."]}}